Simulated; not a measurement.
{"formula": "ScPdPt", "space_group": "P6_3/mmc", "property": "electric field gradients and quadrupole couplings", "method": {"name": "r²SCAN", "program": "our DFT code", "known_error": "These runs use's own PAW data, which differ from the ground state's."}, "notes": ["The gradients are for atoms at rest. Vzz is the tensor's principal value of largest size. A coupling is the size of eQVzz/h, for the isotope's tabulated quadrupole moment Q (Stone, IAEA, INDC(NDS)-0833, 2021).", "Spin–orbit coupling is left out, which can move the gradients at and beside Pt. In our tests it moved some heavy elements' by next to nothing, and Bi's in Bi₂Se₃ by over half.", "We haven't compared a gradient at Pt with measurement, so the known error doesn't cover it."], "caution": "Some of these results are doubtful; see the notes after them.", "values": {"sites": {"Sc": {"Vzz_1e21_V_per_m2": 2.08, "asymmetry": 0.0, "isotope": "45Sc", "quadrupole_coupling_size_MHz": 11.1, "highest_NQR_line_MHz": 2.38}, "Pd": {"Vzz_1e21_V_per_m2": 5.44, "asymmetry": 0.0, "isotope": "105Pd", "quadrupole_coupling_size_MHz": 86.8, "highest_NQR_line_MHz": 26.0}, "Pt": {"Vzz_1e21_V_per_m2": -22.9, "asymmetry": 0.0, "Vzz_axis": "along c (towards a neighbouring Pt)"}}}, "structure": {"cell": {"a": 4.519, "c": 5.542}, "sites": [["Sc", "2c", "1/3", "2/3", 0.25], ["Pd", "2d", "1/3", "2/3", 0.75], ["Pt", "2a", 0, 0, 0]], "relaxed_in": "r²SCAN", "starting_structure": "a calculated one from the Alexandria database"}, "ground_state": {"method": "r²SCAN", "program": "our DFT code", "energy_above_hull_meV_per_atom": 27, "magnetic_order": "none"}, "notes_on_the_results": {"notes": ["By Löwdin's projections in our DFT code, Pt's d orbitals hold 9.06 electrons, and dxy + dx²−y² − (dxz + dyz)/2 − dz² is +0.03, with z along the axis of Vzz. These counts move charge from anions to cations, so they compare only between sites with like neighbours, and to about 0.03 electron. A positive imbalance makes Vzz more positive, but uneven p orbitals, which aren't counted, often outweigh it.", "The gradient at Pd and Pt is what is left of large parts that cancel. In our repeats of gradients over 0.3 × 10²¹ V/m² that passed our other checks, our DFT code's and VASP's sizes differed by over a quarter at 3 of 36 sites of Pd.", "At Sc and Pd, a coarser mesh of k-points may change the gradient by up to a quarter, or by 0.04 × 10²¹ V/m² where it is small."]}, "run_times": {"this_property": ["Our DFT code, r²SCAN single point with electric field gradients (6 atoms, 4,860 k-points): 36 s on 4 vCPUs (Intel Xeon).", "Our DFT code, r²SCAN single point with electric field gradients on a coarser k-mesh as a check (6 atoms, 2,352 k-points): 19 s on 4 vCPUs (Intel Xeon).", "Our DFT code, r²SCAN single point (6 atoms, 1,089 k-points): 15 s on 4 vCPUs (AMD EPYC).", "Together these used 4.7 vCPU-minutes."]}}